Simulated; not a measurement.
{"formula": "SrIr4Ga6", "space_group": "P-6m2", "property": "relaxed structure and formation energy", "method": {"name": "r²SCAN", "program": "our DFT code", "known_error": "On alloys and other crystals with few anions or none in our tests, it missed measured formation enthalpies by 0.05 eV per atom and volumes by 1.5% on average. Its competing phases and elements may have used any of our builds. Put on one zero, their energies agreed within 0.13 meV per atom in nine of ten, but about one magnetic run in fifty ended in another state."}, "notes": ["A learned potential took the relaxation's first steps, and DFT finished it. No distortion of lower symmetry was looked for, except any that an order of spins or orbitals brings, so the crystal may be unstable against one.", "The values with spin–orbit coupling rest on a further run, with no atom moved. All the others leave it out. In our tests on six compounds, our DFT code and VASP differed by 0.01 eV per atom on average in the coupling's effect on the formation energy.", "The hull is built from a list of measured and predicted phases of these elements, in the same method. Most of those were relaxed by a learned potential and then loosely by DFT, which in a few left the potential's cell as it was.", "In our tests the cohesive energies of 22 transition metals missed by 0.4 eV per atom on average, and a compound carries its elements' errors in proportion.", "The states at the Fermi level are averaged over about 0.1 eV.", "A label such as Ir1 counts that element's sites, in the structure's order.", "The formation energy is relative to fcc Sr (ferromagnetic in r²SCAN, unlike the real metal; the moments lower that metal by about 8 meV per Sr atom), fcc Ir and α-Ga.", "Our list of phases has no other structure of this formula, so none was compared."], "values": {"formation_energy_eV_per_atom": -0.519, "energy_above_hull_meV_per_atom": 67, "cohesive_energy_eV_per_atom": 4.82, "band_gap_eV": 0.0, "states_at_fermi_level_per_eV_per_atom": 0.31, "unenhanced_sommerfeld_coefficient_mJ_per_K2_per_mol_of_atoms": 0.73, "density_g_per_cm3": 11.43, "volume_Å3_per_atom": 16.83, "magnetic_order": "none", "formation_energy_with_spin_orbit_eV_per_atom": -0.505, "band_gap_with_spin_orbit_eV": 0.0, "states_at_fermi_level_with_spin_orbit_per_eV_per_atom": 0.3, "dimensions_of_bonding": 3, "is_polar": false, "nearest_neighbours_Å": {"Ir–Ga": 2.55, "Sr–Ga": 3.16}, "neighbours": {"Sr": "6 Ga at 3.16 Å and 6 Ir at 3.28 Å", "Ir1": "9 Ga (3 at 2.55 and 6 at 2.64 Å) [tricapped trigonal prism]", "Ir2": "6 Ga at 2.57 Å, 2 Ir at 2.84 Å and 2 Sr at 3.28 Å", "Ga1": "5 Ir (1 at 2.55 and 4 at 2.57 Å) and 6 Ga at 2.99 Å", "Ga2": "4 Ir (2 at 2.57 and 2 at 2.64 Å), 6 Ga (4 at 2.99 and 2 at 3.10 Å) and 2 Sr at 3.16 Å"}, "shortest_distances_of_other_pairs_Å": {"Sr–Sr": 3.89}, "lowest_mixture_of_other_formulas": [{"formula": "Ir3Ga5", "space_group": "P-4n2", "share_of_atoms": 0.485, "formation_energy_eV_per_atom": -0.517, "structure_is_from": "the Materials Project"}, {"formula": "SrIr2Ga3", "space_group": "Cmcm", "share_of_atoms": 0.364, "formation_energy_eV_per_atom": -0.643, "structure_is_from": "OQMD"}, {"formula": "SrIr2Ga2", "space_group": "Fddd", "share_of_atoms": 0.151, "formation_energy_eV_per_atom": -0.674, "structure_is_by_analogy": true}], "energy_above_that_mixture_meV_per_atom": 67}, "structure": {"cell": {"a": 7.414, "c": 3.89}, "sites": [["Sr", "1a", 0, 0, 0], ["Ir", "1c", "1/3", "2/3", 0], ["Ir", "3k", 0.7944, 0.2056, 0.5], ["Ga", "3j", 0.5321, 0.4679, 0], ["Ga", "3k", 0.1939, 0.8061, 0.5]], "relaxed_in": "r²SCAN", "before_relaxation": {"source": "a calculated one from the Alexandria database", "space_group": "P-6m2", "cell": {"a": 7.526, "c": 3.881}, "sites": [["Sr", "1a", 0, 0, 0], ["Ir", "1c", "1/3", "2/3", 0], ["Ir", "3k", 0.7944, 0.2056, 0.5], ["Ga", "3j", 0.5309, 0.4691, 0], ["Ga", "3k", 0.1935, 0.8065, 0.5]]}}, "notes_on_the_results": {"notes": ["No lower state came from starting with parallel spins."]}, "run_times": {"relaxation_and_ground_state": ["The learned potential PET-MAD, first guess at the structure, which DFT may not use (11 atoms): 9 s on 4 vCPUs (AMD EPYC).", "Our DFT code, r²SCAN single point, 5 runs (11 atoms): from 13 s (225 k-points, light settings) to 49 s (637 k-points) on 4 vCPUs (Intel Xeon), summing to 2.7 min.", "Our DFT code, r²SCAN relaxation (11 atoms, 250 k-points, 5 steps): 12 s on 16 vCPUs (Intel Xeon).", "Our DFT code, r²SCAN single point with band energies (11 atoms, 270 k-points, bands at 128 k-points): 10 s on 16 vCPUs (AMD EPYC).", "Our DFT code, r²SCAN single point with density of states (11 atoms, 128 k-points, 1,024-point k-mesh for the density of states): 35 s on 4 vCPUs (Intel Xeon).", "Our DFT code, r²SCAN+SOC single point with density of states (11 atoms, 128 k-points, 1,024-point k-mesh for the density of states): 70 s on 16 vCPUs (Intel Xeon).", "Together these used 38 vCPU-minutes."]}}